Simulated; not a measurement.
{"formula": "V2CrNi", "space_group": "P4/mmm", "property": "electric field gradients and quadrupole couplings", "method": {"name": "r²SCAN", "program": "our DFT code", "known_error": "In our tests on 74 crystals, none a known magnet or with a U, 83 quadrupole couplings lay typically 10% from the measured ones, but small ones can be far off, and in four salts with nearly degenerate d orbitals Fe's Mössbauer splittings were mostly 1.6 to 3 times too large."}, "notes": ["The gradients are for atoms at rest. Vzz is the tensor's principal value of largest size. A coupling is the size of eQVzz/h, for the isotope's tabulated quadrupole moment Q (Stone, IAEA, INDC(NDS)-0833, 2021).", "The gradient at Ni is less sure than the known error says. In our repeats of gradients over 0.3 × 10²¹ V/m² that passed our other checks, our DFT code's and VASP's sizes differed by over a quarter at 17 of 48 sites of Ni and 12 of 44 of Ir, against 4% of all others.", "The gradients are those of the magnetic state, whose order, uneven filling of the orbitals or slight distortion can give a site a gradient or an asymmetry that the structure's symmetry forbids. Where it makes a site's atoms differ, the largest is given. An NQR line leaves out the hyperfine field of that order, which would split it.", "The remaining notes are on the crystal's structure and ground state.", "r²SCAN puts the magnetic metals Cr, Fe and Co too low in energy beside many of their compounds, so one that has been made can seem unstable, most of all where that element is among its competing phases.", "r²SCAN can give a metal moments that are too large, or that the real one lacks, and can choose the wrong order."], "caution": "Some of these results are doubtful; see the notes after them.", "values": {"sites": {"V": {"Vzz_1e21_V_per_m2": 2.23, "asymmetry": 0.04, "Vzz_axis": "at right angles to c", "isotope": "51V", "quadrupole_coupling_size_MHz": 2.8, "highest_NQR_line_MHz": 0.6}, "Cr": {"Vzz_1e21_V_per_m2": -2.65, "asymmetry": 0.0, "isotope": "53Cr", "quadrupole_coupling_size_MHz": 9.6, "highest_NQR_line_MHz": 4.8}, "Ni": {"Vzz_1e21_V_per_m2": 1.62, "asymmetry": 0.0, "isotope": "61Ni", "quadrupole_coupling_size_MHz": 6.33, "highest_NQR_line_MHz": 3.17}}}, "structure": {"cell": {"a": 4.093, "c": 2.977}, "sites": [["V", "2e", 0, 0.5, 0.5], ["Cr", "1a", 0, 0, 0], ["Ni", "1c", 0.5, 0.5, 0]], "relaxed_in": "r²SCAN", "starting_structure": "a calculated one from the Alexandria database"}, "ground_state": {"method": "r²SCAN", "program": "our DFT code", "energy_above_hull_meV_per_atom": 63, "magnetic_order": "ferrimagnetic"}, "notes_on_the_results": {"notes": ["Among the atoms of V, Vzz lies along 2 different directions.", "By Löwdin's projections, V's d orbitals hold 3.94 electrons, and dxy + dx²−y² − (dxz + dyz)/2 − dz² is +0.17, with z along the axis of Vzz. These counts move charge from anions to cations, so they compare only between sites with like neighbours, and to about 0.03 electron. A positive imbalance makes Vzz more positive, but uneven p orbitals, which aren't counted, often outweigh it.", "At Cr and Ni, a coarser mesh of k-points may change the gradient by up to a quarter, or by 0.04 × 10²¹ V/m² where it is small."]}, "run_times": {"this_property": ["Our DFT code, r²SCAN single point with electric field gradients, 2 runs (4 atoms, spin-polarised): 28 s (7,448 k-points) and 1.9 min (19,600 k-points) on 16 vCPUs (Intel Xeon).", "Our DFT code, r²SCAN single point (4 atoms, 4,312 k-points, spin-polarised): 2.4 min on 4 vCPUs (Intel Xeon).", "Together these used 47 vCPU-minutes."]}}